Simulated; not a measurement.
{"formula": "Ca3Ga4", "space_group": "Immm", "property": "Bader charges", "method": {"name": "r²SCAN, with Bader's analysis of the density", "program": "our DFT code", "known_error": "In our tests on over 100 crystals, our DFT code's and VASP's mean charges of an element differed by 0.01 e in the median, and by about 0.3 e at most, in perchlorates, where our DFT code's match a calculation with all the electrons."}, "notes": ["Sites are numbered by element in the order of the structure's list, and are given only where an element's atoms differ by 0.05 e or more.", "A Bader charge is not an oxidation state: in a salt it's usually smaller, and in an alloy it also counts how the atoms share the space.", "Our own script averages the atoms' charges, and gives any maximum of the density on a bond between two like atoms of a non-metal or metalloid to those atoms.", "Electrons between the atoms, as in an electride, count as an atom's unless the density has a maximum there."], "values": {"mean_charges_e": {"Ca": 1.37, "Ga": -1.02}, "charges_of_unlike_sites_e": {"Ca1": 1.4, "Ca2": 1.35, "Ga1": -0.78, "Ga2": -1.27}, "mean_basin_volumes_Å3": {"Ca": 15.8, "Ga": 31.4}}, "structure": {"cell": {"a": 4.362, "b": 4.267, "c": 18.609}, "sites": [["Ca", "2a", 0, 0, 0], ["Ca", "4j", 0.5, 0, 0.3147], ["Ga", "4i", 0, 0, 0.434], ["Ga", "4j", 0.5, 0, 0.1378]], "relaxed_in": "r²SCAN", "starting_structure": "a calculated one from the Alexandria database"}, "ground_state": {"method": "r²SCAN", "program": "our DFT code", "energy_above_hull_meV_per_atom": 12, "magnetic_order": "none"}, "run_times": {"this_property": ["Our DFT code, r²SCAN single point with Bader charges (7 atoms, 512 k-points): 25 s on 4 vCPUs (AMD EPYC)."]}}